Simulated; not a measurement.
{"formula": "SrPdWO6", "space_group": "P312", "property": "surface energy and band edges", "of": {"face": "(0 0 0 1)", "termination": "half a plane of Sr, with 3 O at 1.59 Å beneath it as cut"}, "method": {"name": "r²SCAN on a slab, with HSE06 for the band edges that are marked so", "program": "dft", "known_error": "In our tests on ten faces, ionisation energies were on average 0.4 eV off in HSE06 and 0.8 in r²SCAN, and up to 1.1 and 1.7 too low (MgO), and seven faces' affinities 0.3 and 0.4 eV off on average, and up to 0.9 and 1.2; the surface energy is untested."}, "notes": ["The cut leaves half of one plane on each side, and a face that ends in a whole plane can have very different values.", "The cut breaks 12.7 Sr–O (2.53 Å) bonds per nm², for the two new faces together.", "The slab is bare and stoichiometric. A learned potential (PET-OMat) chose its cut and starting positions, from which r²SCAN relaxed it, with its middle held. A reconstruction may have been missed.", "The values leave out spin–orbit coupling.", "The remaining notes are on the crystal's structure and ground state.", "In our tests on compounds of Rh, Ir, Pd, Pt or Au with oxygen or a halogen, the gap in r²SCAN was typically 30 to 50% narrower than HSE06's, which may itself be too wide."], "caution": "Some of these results are doubtful; see the notes after them.", "values": {"surface_energy_J_per_m2": 0.89, "ionisation_energy_eV": 4.3, "electron_affinity_eV": 2.37, "ionisation_energy_hse06_eV": 5.21, "electron_affinity_hse06_eV": 2.03, "gap_at_face_eV": 1.93, "tensile_surface_stress_averaged_over_directions_N_per_m": -1.0, "outer_atoms_move_out_from_slab_middle_A": {"Sr": -0.51}}, "structure": {"cell": {"a": 5.215, "c": 5.342}, "sites": [["Sr", "1a", 0, 0, 0], ["Pd", "1d", "1/3", "2/3", 0.5], ["W", "1f", "2/3", "1/3", 0.5], ["O", "6l", 0.3824, 0.0112, 0.702]], "relaxed_in": "r²SCAN", "starting_structure": "a calculated one from the Alexandria database", "slab": {"atoms": 72, "thickness_A": 21.4, "surface_cell": {"a": 5.22, "b": 9.03, "gamma": 90.0}}}, "ground_state": {"method": "r²SCAN", "program": "dft", "energy_above_hull_meV_per_atom": 86, "magnetic_order": "none"}, "notes_on_the_results": {"notes": ["The surface stress isn't converged with thickness: a thinner slab gives -0.8 N/m."]}, "run_times": {"this_property": ["The learned potential PET-OMat, first guess at the structure, which DFT may not use (9 atoms): 6 s on 4 vCPUs (AMD EPYC).", "The learned potential PET-OMat, screening and relaxations of candidate slabs, 5 runs (at most 128 atoms): from 82 s (1 face) to 6.5 min (13 faces) on 16 vCPUs, summing to 13 min.", "r²SCAN single point, 20 runs: from 26 s (54 atoms, 12 k-points, cell with vacuum) to 8.0 min (90 atoms, 44 k-points, cell with vacuum) on 16 vCPUs, summing to 34 min.", "r²SCAN single point, 7 runs: from 19 s (9 atoms, 84 k-points) to 66 s (36 atoms, 6 k-points, cell with vacuum) on 4 vCPUs (Intel Xeon), summing to 4.6 min.", "r²SCAN relaxation in a fixed cell, 8 runs (cell with vacuum): from 37 s (36 atoms, 6 k-points, 8 steps) to 2.0 min (72 atoms, 8 k-points, 8 steps) on 16 vCPUs, summing to 10 min.", "r²SCAN single point with band energies, 4 runs (cell with vacuum): from 2.5 min (81 atoms, 16 k-points, bands at 14 k-points) to 2.7 min (72 atoms, 12 k-points, bands at 18 k-points) on 16 vCPUs (Intel Xeon), summing to 10 min.", "r²SCAN single point with band energies, 2 runs (9 atoms, bands at 1 k-point): 10 s (4×4×4 k-mesh) and 11 s (81 k-points) on 4 vCPUs (Intel Xeon).", "HSE06 single point with band energies (9 atoms, 81 k-points, bands at 2 k-points): 24 s on 16 vCPUs (Intel Xeon).", "HSE06 single point, 4 runs (6 k-points, cell with vacuum): from 1.7 min (36 atoms) to 4.7 min (54 atoms) on 16 vCPUs (Intel Xeon), summing to 13 min.", "Together these used 22 vCPU-hours.", "These runs were for 7 cuts of its faces together."]}}